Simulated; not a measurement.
{"formula": "SrLa3Ga2", "space_group": "Pmc2_1", "property": "relaxed structure and formation energy", "method": {"name": "r²SCAN", "program": "dft", "known_error": "On alloys and other crystals with few anions or none in our tests, it missed measured formation enthalpies by 0.05 eV per atom and volumes by 1.5% on average. Its competing phases and elements may have used any of our builds. Put on one zero, their energies agreed within 0.13 meV per atom in nine of ten, but about one magnetic run in fifty ended in another state."}, "notes": ["The hull is built from a list of measured and predicted phases of these elements, in the same method. Most of those were relaxed by a learned potential and then loosely by DFT, which in a few left the potential's cell as it was.", "The states at the Fermi level are averaged over about 0.1 eV.", "A label such as La1 counts that element's sites, in the structure's order.", "Our list of phases has no other structure of this formula, so none was compared."], "caution": "Some of these results are doubtful; see the notes after them.", "values": {"formation_energy_eV_per_atom": -0.447, "energy_above_hull_meV_per_atom": 40, "cohesive_energy_eV_per_atom": 3.66, "band_gap_eV": 0.0, "states_at_fermi_level_per_eV_per_atom": 0.59, "unenhanced_sommerfeld_coefficient_mJ_per_K2_per_mol_of_atoms": 1.4, "density_g_per_cm3": 5.54, "volume_Å3_per_atom": 32.14, "magnetic_order": "ferromagnetic", "kind_of_order_is_decided_in_this_method": true, "net_moment_μB_per_formula_unit": 0.98, "dimensions_of_bonding": 3, "is_polar": true, "nearest_neighbours_Å": {"La–Ga": 3.02, "Sr–Ga": 3.26}, "neighbours": {"Sr": "5 Ga (1 at 3.26, 2 at 3.53 and 2 at 3.74 Å) and 8 La at 3.69 to 4.13 Å", "La1": "4 Ga (1 at 3.02, 2 at 3.14 and 1 at 3.15 Å), 6 La (2 at 3.65, 2 at 3.78 and 2 at 3.86 Å) and 2 Sr at 3.89 and 3.95 Å", "La2": "4 Ga (1 at 3.12, 2 at 3.14 and 1 at 3.17 Å), 4 Sr (2 at 3.69 and 2 at 3.80 Å) and 4 La (2 at 3.86, 1 at 3.87 and 1 at 3.90 Å)", "La3": "5 Ga (1 at 3.20, 2 at 3.56 and 2 at 3.67 Å), 6 La at 3.65 to 3.90 Å and 2 Sr at 4.13 Å", "Ga1": "8 La (4 at 3.02 to 3.15 and 4 at 3.56 to 3.67 Å) and 1 Sr at 3.26 Å", "Ga2": "5 La at 3.12 to 3.20 Å and 4 Sr (2 at 3.53 and 2 at 3.74 Å)"}, "lowest_mixture_of_other_formulas": [{"formula": "La5Ga3", "space_group": "P4/ncc", "share_of_atoms": 0.667, "formation_energy_eV_per_atom": -0.557, "structure_is_from": "the Materials Project"}, {"formula": "LaGa", "space_group": "Cmcm", "share_of_atoms": 0.167, "formation_energy_eV_per_atom": -0.69, "structure_is_from": "the Materials Project"}, {"formula": "Sr", "share_of_atoms": 0.167}], "energy_above_that_mixture_meV_per_atom": 40}, "structure": {"cell": {"a": 5.077, "b": 9.245, "c": 8.217}, "sites": [["Sr", "2a", 0, 0.0761, 0], ["La", "2a", 0, 0.3362, 0.3723], ["La", "2b", 0.5, 0.1693, 0.6715], ["La", "2b", 0.5, 0.4266, 0.0475], ["Ga", "2a", 0, 0.3544, 0.7554], ["Ga", "2b", 0.5, 0.1522, 0.2859]], "relaxed_in": "r²SCAN", "before_relaxation": {"source": "a calculated one from the Alexandria database", "space_group": "Pmc2_1", "cell": {"a": 5.097, "b": 9.33, "c": 8.056}, "sites": [["Sr", "2a", 0, 0.0714, 0], ["La", "2a", 0, 0.3351, 0.3671], ["La", "2b", 0.5, 0.1722, 0.6731], ["La", "2b", 0.5, 0.4316, 0.0424], ["Ga", "2a", 0, 0.3546, 0.7569], ["Ga", "2b", 0.5, 0.1517, 0.2809]]}}, "notes_on_the_results": {"notes": ["DFT reaches this structure both by itself and after a learned potential has taken the relaxation's first steps. No distortion of lower symmetry was looked for, except any that an order of spins or orbitals brings, so the crystal may be unstable against one.", "The formation energy is relative to fcc Sr (ferromagnetic in r²SCAN, unlike the real metal; the moments lower that metal by about 8 meV per Sr atom), double hcp La and α-Ga.", "DFT often gives a metal weak moments that the real one lacks, so this one's may not be real."]}, "run_times": {"relaxation_and_ground_state": ["The learned potential PET-MAD, first guess at the structure, which DFT may not use (12 atoms): 15 s on 4 vCPUs (AMD EPYC).", "r²SCAN single point, 7 runs (12 atoms): from 25 s (90 k-points, light settings) to 74 s (96 k-points, spin-polarised, light settings) on 4 vCPUs (AMD EPYC), summing to 6.1 min.", "r²SCAN single point, 11 runs (spin-polarised): from 31 s (24 atoms, 48 k-points, light settings) to 2.0 min (24 atoms, 112 k-points) on 16 vCPUs (AMD EPYC), summing to 8.9 min.", "r²SCAN relaxation, 3 runs (12 atoms, spin-polarised): from 34 s (108 k-points, 2 steps) to 69 s (90 k-points, 7 steps) on 16 vCPUs (AMD EPYC), summing to 2.4 min.", "r²SCAN single point with band energies (12 atoms, 224 k-points, bands at 135 k-points, spin-polarised): 81 s on 16 vCPUs (AMD EPYC).", "Together these used 3.8 vCPU-hours."]}}